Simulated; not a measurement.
{"formula": "SrCaZnP2", "space_group": "Cmc2_1", "property": "point defect", "of": {"defect": "C on P's site", "site": ["P", "4a", 0, 0.171, 0.7285]}, "method": {"name": "HSE06 supercell at one k-point, with the atoms held where r²SCAN left them after a search in PBEsol, and corrected for its size", "program": "VASP 6.6.1, with our DFT code for the band gap and the permittivities, and pydefect 0.10.1 for the correction", "known_error": "Only two deep acceptors' levels were checked, which were 0.06 and 0.13 eV deeper than measured; it binds localised holes less deeply than our study in r²SCAN, by up to 2 eV in the widest gaps."}, "notes": ["Charges from +1 to −1 were calculated, in a supercell of 50 atoms whose images lie 11.0 Å apart. There, at one mean-value k-point, away from Γ, VASP relaxed twelve defect structures with PBEsol, and then, with r²SCAN, the best at each charge that the defect held. A relaxation stops, often at its first step in the second functional, once it is predicted to gain under 4 meV more in the first or 8 meV in the second, and that gain is counted. One that runs out of steps may have up to 50 meV left. The size correction (after Kumagai and Oba) uses a static permittivity of 15.1 to 17.3 by axis. Of two sites it is on the one that is lowest at a charge of −1, by 0.69 eV in PBEsol. Its other charges were started only there, and on another site its levels may differ.", "Only the nearest neighbours are listed, so longer bonds may be left out."], "structure": {"cell": {"a": 4.075, "b": 16.369, "c": 7.348}, "sites": [["Sr", "4a", 0, 0.0315, 0], ["Ca", "4a", 0, 0.2065, 0.33], ["Zn", "4a", 0, 0.3789, 0.1061], ["P", "4a", 0, 0.171, 0.7285], ["P", "4a", 0, 0.4235, 0.7988]], "relaxed_in": "r²SCAN", "starting_structure": "a calculated one, made by putting other elements into a structure from the Materials Project or the Crystallography Open Database and relaxing it with the learned potential PET-OMat"}, "values": {"host_band_gap_eV": 1.0, "stable_charges": [0, -1], "further_charges_may_be_stable": true, "transition_levels": [{"charges": "0/-1", "above_valence_band_eV": 0.2, "below_conduction_band_eV": 0.8}]}, "ground_state": {"method": "r²SCAN", "program": "our DFT code", "energy_above_hull_meV_per_atom": 62, "magnetic_order": "none"}, "notes_on_the_results": {"notes": ["VASP then ran HSE06 on two of the defect's structures and on the perfect cell, with the atoms held. Those are the states that were stable in r²SCAN or might become so, and the hybrid hasn't tested any other charge. The valence-band top is the perfect cell's highest level, moved by r²SCAN's step from its k-point to the true top, and the gap of 1.0 eV is HSE06's by our DFT code.", "As the Fermi level rises through the gap, the defect's charge goes from 0 to −1. (0/−1) lies 0.20 eV above the valence-band top and 0.80 eV below the conduction-band bottom. No positive state was found to be stable in the gap (but no starting structure put a second hole into the first one's distortion).", "Counting from the valence-band top, the study from r²SCAN's energies, in the same gap, has (0/−1) at 0.15 eV. That study's energy at a charge of 0 isn't plain r²SCAN's, whose self-interaction tends to spread a carrier. The trapped hole's energy is taken from its orbital, as calculated in the same structure without that carrier.", "At a charge of −1, it has 2 Zn at 2.05 Å, 3 Ca at 2.69 to 2.77 Å and 1 Sr at 2.85 Å, where P had 2 Zn at 2.37 Å, 3 Ca at 2.96 to 2.98 Å and 1 Sr at 3.03 Å. At a charge of 0, with one unpaired electron and 67% of the atoms' spin on one C, it has 2 Zn at 2.02 Å, 3 Ca at 2.68 to 3.03 Å and 1 Sr at 2.90 Å, where P had 2 Zn at 2.37 Å, 3 Ca at 2.96 to 2.98 Å and 1 Sr at 3.03 Å, and lies 0.3 Å off the site.", "The remaining notes are on the crystal's structure and ground state.", "The crystal lies 62 meV per atom above another structure of this formula, one from OQMD in space group Cmc2_1 too but with its atoms arranged differently.", "At its size, the gap in r²SCAN is typically 20 to 40% too narrow, by our tests, and can be under half the real one."]}, "run_times": {"this_property": ["Our DFT code, r²SCAN single point (10 atoms, 48 k-points): 10 s on 4 vCPUs (AMD EPYC).", "Our DFT code, HSE06 single point with band energies (10 atoms, 80 k-points, bands at 2 k-points): 1.7 min on 16 vCPUs (AMD EPYC).", "Our DFT code, r²SCAN single point with band energies (10 atoms, 80 k-points, bands at 4 k-points): 14 s on 4 vCPUs (AMD EPYC).", "Our DFT code, r²SCAN DFPT Γ-point phonons, permittivity and Born charges with their ground state (10 atoms, 120 k-points, 630-point k-mesh for the density and further k-points of its own for the field's response): 1.8 min on 16 vCPUs (AMD EPYC).", "pydefect, finite-size charge corrections, 17 runs: 2 to 5 s each on 4 vCPUs, summing to 43 s.", "Its runs, timed or not, include those on the perfect crystal, and the semilocal search for the defect's structures."]}}